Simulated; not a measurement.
{"what": "the Cl 2p, Si 2p and O 1s XPS lines at a defect", "defect": "a dangling bond on O, backed by one Si", "passivant": "Cl in place of the O", "place": "4.0 Å into the amorphous SiO₂ from interface 1, Si(001) under SiO₂", "stack": "SiO₂ on Si(001)", "series": ["XPS lines: one dangling bond's passivants (at H141, a dangling bond on O, backed by one Si) in a stack of SiO₂ on Si(001), by the passivant"], "model": "The clean cell has 258 atoms and is 12.2 × 12.2 Å in the plane. It repeats 18 Å of Si and 12 Å of amorphous SiO₂, with no vacuum. In the plane the Si has r²SCAN's lattice constant (a = 5.444 Å). The film is one small, fully bonded network of about 2.3 g/cm³, which stands in for the glass. The channel's atoms with one, two and three bonds to O number 2, 6 and 2 at interface 1, and 4, 5 and 2 at interface 2. The cell is one of 48 networks that were annealed by switching bonds under a model of springs, with six H atoms on chosen sorts of site. The learned potential PET-MAD relaxed the lowest, and r²SCAN chose among eight for a low energy, a clean gap, a small field in the channel and a usual density. The cell was aged until 47 anneals and pushes with PET-MAD proposed nothing that r²SCAN put 0.01 eV lower. r²SCAN then relaxed its atoms and its period. A real interface has many local structures, and this is only one.", "method": "XPS binding energies by ΔSCF in VASP 6.6.1, with plane waves to 420 eV and PAW potentials, in the screened hybrid HSE06, the meta-GGA r²SCAN and the GGA PBEsol, each self-consistent. A binding energy is the total energy with one core electron taken from one atom, less the ground state's, with the atoms held. The valence electrons relax about the hole. The hole is spherical and has no spin, and the other core electrons are frozen, so there are no multiplets, spin–orbit splittings, satellites or widths. The structures were relaxed beforehand in our DFT code's HSE06. The runs have the one k-point (¼, ¼, ¼). The electron leaves the cell, and the hole's periodic images are removed by this study's own solution of Komsa and Pasquarello's model, with the layers' calculated optical permittivities. That leaves a lone hole at its nearest interface, with the thick layer on each side going on for ever, and with any layer of under 8.5 Å between them as it is. No layer has free carriers. The defect has the lowest form that a search found near its site, from starts that were built by rule or proposed by learned potentials. It's named as it was built, and its bonds show what it became. Only a few of the added and near atoms have a hole. Most near ones were picked for a bond to an added atom or for the largest change of their potential in our DFT code, so they aren't typical. Each charge has the spin that a search for lower electronic states found in our DFT code, and keeps it with the hole. Of the charges that stayed at the defect, those given are up to three that HSE06 has lowest as the Fermi level crosses the gap of Si, with the one at its top, and the neutral one of a bare O vacancy. None under −4 was tried, and those over +4 only for some impurities and added protons. The defect's own images are removed by that model too, with static permittivities, and its cell is lined up with the clean stack at the far atoms. The PAW files are Cl_GW, H, O and Si_GW. VASP's warning from BRMIX comes once, as a charged cell's run starts from neutral atoms' densities, and is harmless there. Where mixing didn't settle, a run went on by direct minimisation, and any error from FEXCP is that first try's.", "known_errors": "Against measurements, this study's HSE06 values (r²SCAN's at metals) were off on average by 0.32 eV (28.4%) in 55 shifts of atoms at interfaces or defects (with the right sign in 50 of the 51 of 0.3 eV or more), 0.33 eV (12.1%) in 16 shifts between layers (with the right sign in 16 of the 16 of 0.3 eV or more) and 0.42 eV (42% of a typical shift of 1 eV) in 38 lines counted from another element's or from a metal's Fermi level. Our marks are 25% with nine right signs in ten for each of the first two groups, and 0.5 eV for the third. By those, the first misses. Without GeO₂'s values, whose miss led us to change Ge's PAW file, the first group was 0.29 eV (26.6%) off, and the first misses. 49 more measured values have no calculated one. A measured peak's assignment to a bonding is itself often inferred, and some were measured on another shell, as Ga's and Ge's 3d. Of the shifts in the first two groups, Si's 36 were 0.20 eV (10.8%) off; O's 12 were 0.50 eV (32.1%) off. As a test of the frozen core, HSE06's shifts between gas molecules were set against all-electron ΔSCF in PySCF: Cl 2p was, on average over 2 shifts, 0.04 eV (4%) too large; Si 2p was, on average over 5 shifts, 0.26 eV (12%) too large; O 1s was, on average over 15 shifts, 0.02 eV (1%) off. In r²SCAN, a cell of twice the area moved six shifts in three clean stacks by up to 0.04 eV (4% of a shift of 1 eV), and a 4 × 4 mesh of k-points by up to 0.01. A shift between two layers includes this model's interface dipole. Its error can only be judged from the band offsets, which have the functional's own error too. In our DFT code's HSE06 its barrier for holes from Si into amorphous SiO₂, as a mean over its interfaces, is 0.74 eV (17%) under the median of 4 laboratories' measurements. Over this study's defects the size checks average 0.02, 0.03 and 0.07 eV at charges 0, ±1 and ±2 (about 9, 3 and 6% of the initial-state changes), though far-reaching forms have none. At ±3 and ±4, where few have one, the correction for the defect's images averages 0.4 eV (25%). No higher charge has one, so those are the least sure. ", "conventions": "A shift is positive where the binding energy is higher, and counts from a layer's mean line in the clean stack: Si 2p from that of the Si and O 1s from that of the amorphous SiO₂. A mean line is that of the layer's regular inner atoms, with their mean initial state and the mean screening of up to three of them. A shift's initial-state part is that of the core's Kohn–Sham level in the ground state, and its final-state part is the rest, which comes from how the hole is screened. Each binding energy is calculated as a difference from the same line in a gas, and put on an absolute scale by the measured Cl 2p₃/₂ at 207.22 eV in HCl (as given in Jolly, Lawrence Berkeley Laboratory report LBL-2565, 1974, on an old scale that is probably about 0.2 eV low), Si 2p at 107.3 eV in SiH₄ (as given in Ozaki, arXiv:1607.05544, 2016) and O 1s at 539.9 eV in H₂O (as given in Huang, J. Chem. Theory Comput., 20, 7990, 2024). A shift uses no measured value. The valence edge of Si is its bulk's, at the layer's middle in the clean stack, in each functional's own bands, and a crystal's includes spin–orbit coupling. Its distance from this cell's last filled level is our DFT code's, with r²SCAN's for PBEsol. A measurement from the Fermi level is higher by that level's height over the edge. An IAO charge is an atom's charge in our DFT code's intrinsic atomic orbitals, in HSE06, without the hole. Atoms keep their numbers in the clean stack. A depth counts from the plane that divides two layers, which an interface's own atoms can lie on either side of. Both interfaces are Si(001) under SiO₂. Added atoms follow the last. A change is an atom's binding energy with the defect, less its own in the clean stack. Places in Å count from the defect's centre, with z across the layers.", "mean_lines_of_the_clean_stack": [{"line": "Si 2p", "layer": "Si", "inner_atoms": 90, "of_which_a_hole_counts_in_the_mean": 1, "shift_eV": "the zero", "Si 2p binding energy from the valence edge of Si, eV": {"HSE06": 99.15, "r²SCAN": 99.29, "PBEsol": 99.62}, "standard_deviation_of_their_initial_state_shifts_in_PBEsol_eV": 0.07, "slope_of_the_layer's_initial_state_shifts_along_z_in_PBEsol_eV_per_nm": 0.03, "part of the line that is screening by the other layers, in the continuum model, eV": 0.02}, {"line": "Si 2p", "layer": "amorphous SiO₂", "inner_atoms": 23, "of_which_a_hole_counts_in_the_mean": 3, "shift_eV": {"HSE06": 4.09, "r²SCAN": 4.21, "PBEsol": 3.82}, "Si 2p binding energy from the valence edge of Si, eV": {"HSE06": 103.24, "r²SCAN": 103.5, "PBEsol": 103.43}, "standard_deviation_of_their_initial_state_shifts_in_PBEsol_eV": 0.13, "slope_of_the_layer's_initial_state_shifts_along_z_in_PBEsol_eV_per_nm": 0.11, "part of the line that is screening by the other layers, in the continuum model, eV": -0.22}, {"line": "O 1s", "layer": "amorphous SiO₂", "inner_atoms": 42, "of_which_a_hole_counts_in_the_mean": 3, "shift_eV": "the zero", "O 1s binding energy from the valence edge of Si, eV": {"HSE06": 532.3, "r²SCAN": 532.63, "PBEsol": 532.79}, "standard_deviation_of_their_initial_state_shifts_in_PBEsol_eV": 0.1, "slope_of_the_layer's_initial_state_shifts_along_z_in_PBEsol_eV_per_nm": 0.11, "part of the line that is screening by the other layers, in the continuum model, eV": -0.22}], "the_same_atoms_in_the_clean_stack": [{"atom": "Si165", "place": "3.7 Å into the amorphous SiO₂ from interface 1", "bonds_angstrom": {"O243": 1.607, "O225": 1.61, "O140": 1.611, "O200": 1.616}, "iao_charge": 1.85, "Si 2p shift, eV": {"HSE06": 3.67, "r²SCAN": 3.78, "PBEsol": 3.39}, "parts_of_PBEsol's_shift_eV": {"initial_state": 1.01, "final_state": 2.38}}, {"atom": "O251", "place": "2.2 Å into the amorphous SiO₂ from interface 1", "bonds_angstrom": {"Si149": 1.638, "Si131": 1.645}, "bond_angles_degrees": [128], "iao_charge": -0.91, "O 1s shift, eV": {"HSE06": -0.26, "r²SCAN": -0.28, "PBEsol": -0.26}, "parts_of_PBEsol's_shift_eV": {"initial_state": 0.35, "final_state": -0.61}}], "with_the_defect": [{"charge": "0", "net_spin_moment_mu_B": 0, "Fermi levels at which our DFT code's HSE06 has it lowest of the charges that stayed at the defect, in eV over the valence edge of Si where that layer comes nearest, in a gap of 1.13 eV": [0.0, 1.13], "place": "4.0 Å into the amorphous SiO₂ from interface 1", "new_bonds_angstrom": {"Si165–Cl259": 2.02}, "atoms_with_a_hole": [{"atom": "Cl259", "which": "added", "place": "4.0 Å into the amorphous SiO₂ from interface 1", "bonds_angstrom": {"Si165": 2.017}, "iao_charge": -0.29, "Cl 2p₃/₂ binding energy from the valence edge of Si, eV": {"HSE06": 199.55, "r²SCAN": 199.85, "PBEsol": 199.97}}, {"atom": "Si165", "which": "bonded to the added Cl", "place": "3.8 Å into the amorphous SiO₂ from interface 1", "bonds_angstrom": {"O225": 1.599, "O243": 1.603, "O200": 1.606, "Cl259": 2.017}, "iao_charge": 1.68, "Si 2p shift, eV": {"HSE06": 4.04, "r²SCAN": 4.15, "PBEsol": 3.74}, "parts_of_PBEsol's_shift_eV": {"initial_state": 1.61, "final_state": 2.13}, "change_eV": {"HSE06": 0.38, "r²SCAN": 0.37, "PBEsol": 0.35}, "parts_of_PBEsol's_change_eV": {"initial_state": 0.59, "final_state": -0.24}}, {"atom": "O251", "which": "3.2 Å from the defect's centre", "place": "2.1 Å into the amorphous SiO₂ from interface 1", "bonds_angstrom": {"Si149": 1.626, "Si131": 1.632}, "bond_angles_degrees": [128], "iao_charge": -0.91, "O 1s shift, eV": {"HSE06": -0.56, "r²SCAN": -0.57, "PBEsol": -0.56}, "parts_of_PBEsol's_shift_eV": {"initial_state": 0.01, "final_state": -0.57}, "change_eV": {"HSE06": -0.29, "r²SCAN": -0.29, "PBEsol": -0.29}, "parts_of_PBEsol's_change_eV": {"initial_state": -0.34, "final_state": 0.05}}], "near_atoms_angstrom": {"Cl259": [0.0, 0.0, 0.0], "Si165": [-1.34, -1.48, -0.27], "O243": [-2.78, -0.89, 0.1], "O200": [-0.98, -2.74, 0.66], "O225": [-1.35, -2.0, -1.79], "H139": [0.38, 2.65, -1.4], "O241": [2.45, 1.77, -0.27], "O251": [1.97, -1.74, -1.9], "O252": [3.29, -0.66, 0.18], "O223": [-2.69, 0.71, 2.23], "O212": [-0.63, -1.74, 3.05], "Si138": [1.7, 3.03, -0.93], "Si149": [2.93, -2.02, -0.62], "Si167": [3.47, 0.88, 0.6], "Si152": [-3.64, -0.19, 1.27], "O193": [2.25, -3.13, 0.35], "Si142": [-0.68, -3.11, 2.2]}, "PBEsol's initial-state changes of the near atoms' lines, with no hole, eV": {"Si165 2p": 0.59, "O243 1s": 0.24, "O200 1s": 0.28, "O225 1s": 0.25, "O241 1s": -0.03, "O251 1s": -0.34, "O252 1s": -0.07, "O223 1s": 0.11, "O212 1s": 0.09, "Si138 2p": -0.02, "Si149 2p": -0.12, "Si167 2p": -0.03, "Si152 2p": 0.08, "O193 1s": -0.06, "Si142 2p": 0.12}}], "agreement_of_the_functionals_on_the_changes": {"margin": 0.1, "all methods": {"on_each_atom's_sign": {"agree": 2, "disagree": 0}, "on_each_pair's_order": {"agree": 1, "disagree": 0}}, "r²SCAN against HSE06": {"on_each_atom's_sign": {"agree": 2, "disagree": 0}, "on_each_pair's_order": {"agree": 1, "disagree": 0}, "mean_difference": -0.005, "mean_absolute_difference_as_percent_of_the_mean_size": 1.5, "mean_absolute_difference_in_changes_between_atoms_as_percent_of_their_mean_size": 1.5}, "PBEsol against HSE06": {"on_each_atom's_sign": {"agree": 2, "disagree": 0}, "on_each_pair's_order": {"agree": 1, "disagree": 0}, "mean_difference": -0.015, "mean_absolute_difference_as_percent_of_the_mean_size": 4.5, "mean_absolute_difference_in_changes_between_atoms_as_percent_of_their_mean_size": 4.5}}, "median minutes for one hole on 32 CPUs, with each functional starting from the last one's orbitals": {"PBEsol": 4.4, "r²SCAN": 5.4, "HSE06": 21.3}, "run_times": ["single points of the ground state in VASP, in PBEsol, then r²SCAN, then HSE06, 2 runs (257 to 258 atoms): 1,802 to 2,171 s each on 32 vCPUs (AMD EPYC, Intel Xeon).", "single points with a core hole in VASP, in PBEsol, then r²SCAN, then HSE06, 12 runs (257 to 258 atoms): 1,170 to 2,900 s each on 32 vCPUs (AMD EPYC, Intel Xeon)."]}